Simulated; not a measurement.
{"formula": "NiPd8Ga2", "space_group": "C2/m", "property": "plasma frequency and Fermi velocity", "method": {"name": "r²SCAN", "program": "The DFT code and BoltzTraP2 26.3.1", "known_error": "In our tests on 28 metals, its plasma frequencies missed the measured ones by 13% in the median and were mostly too high, most of all in the magnets Fe and FeSn, at 1.7 and 2.6 times the measured."}, "notes": ["BoltzTraP2 interpolated the bands from 2646 irreducible k-points. The sums over the Fermi surface are at 300 K, without spin–orbit coupling. The plasma frequency is Drude's, unscreened. All electrons are taken to have one mean free path λ, which isn't calculated. Correlations that make electrons heavier are left out.", "These are the figures of the magnetic order that is given, and can change much with that order.", "The remaining notes are on the crystal's structure and ground state.", "r²SCAN can give a metal moments that are too large, or that the real one lacks, and can choose the wrong order."], "values": {"plasma_frequency_eV": 4.15, "rms_fermi_velocity_1e5_m_per_s": 4.22, "resistivity_times_mean_free_path_1e-16_ohm_m2": 14.6, "lowest_plasma_frequency_eV": 3.72, "highest_plasma_frequency_eV": 4.68, "resistivity_times_mean_free_path_along_best_axis_1e-16_ohm_m2": 12.8, "resistivity_times_mean_free_path_along_worst_axis_1e-16_ohm_m2": 16.4, "spin_polarisation_of_current_percent": 31}, "structure": {"cell": {"a": 13.53, "b": 4.039, "c": 6.181, "beta": 109.3}, "sites": [["Ni", "2a", 0, 0, 0], ["Pd", "4i", 0.1029, 0, 0.4629], ["Pd", "4i", 0.1744, 0, 0.9293], ["Pd", "4i", 0.3472, 0, 0.7854], ["Pd", "4i", 0.4603, 0, 0.264], ["Ga", "4i", 0.2842, 0, 0.3409]], "relaxed_in": "r²SCAN", "starting_structure": "a calculated one from the Alexandria database"}, "ground_state": {"method": "r²SCAN", "program": "dft", "energy_above_hull_meV_per_atom": 48, "magnetic_order": "ferromagnetic"}, "notes_on_the_results": {"notes": ["The plasma frequency is 4.68 eV at 24° from the normal to the ab plane, 3.99 at 3° from [10−1] and 3.72 along b, with a root mean square of 4.15.", "The resistivity times λ is 12.8 × 10⁻¹⁶ Ω m² at 15° from the normal to the ab plane, 15.0 along b and 16.4 at 15° from a, with a harmonic mean of 14.6.", "The mean plasma frequency is 3.36 eV for the majority spin and 2.43 eV for the minority spin, which add in squares. In these sums the two spins have 0.19 and 0.34 states per eV and atom, with root-mean-square velocities of 5.73 and 3.08 × 10⁵ m/s. With one relaxation time, the current's spin polarisation is 31%, in favour of the majority spin."]}, "run_times": {"this_property": ["r²SCAN single point with band energies, 15 runs (11 atoms, 576 k-points, spin-polarised): from 55 s (bands at 378 k-points) to 1.9 min (bands at 320 k-points) on 16 vCPUs (Intel Xeon), summing to 19 min.", "BoltzTraP2, band interpolation and Boltzmann transport, 4 runs (11 atoms): from 8 s (15 bands, 128 irreducible k-points) to 40 s (15 bands, 2,646 irreducible k-points) on 4 vCPUs (AMD EPYC), summing to 73 s.", "Together these used 5.1 vCPU-hours."]}}